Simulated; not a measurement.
{"formula": "Ba(ClO3)2", "space_group": "Fdd2", "property": "lattice thermal conductivity", "of": {"temperature_K": 600}, "method": {"name": "the phonons' Boltzmann equation with three-phonon, four-phonon and isotope scattering, and wave-like tunnelling between branches, on forces from r²SCAN", "program": "The DFT code, phono3py 4.13 and FourPhonon 1.3, with our own scripts for the force constants", "known_error": "In our tests near 300 K, some in PBEsol, crystals that were too anharmonic for this method or had imaginary modes came out at 0.3 to 4 times the measured value."}, "notes": ["The crystal is taken as perfectly ordered, and any mixing of its elements on one kind of site, as in a solid solution, would usually lower the conductivity, and greatly if their masses differ widely.", "An element's sites are numbered in the order in which the structure lists them.", "Wavevectors q are in the reciprocal axes of the conventional cell.", "The remaining notes are on the crystal's structure and ground state.", "The gap in r²SCAN is typically 20 to 30% too narrow, by our tests."], "caution": "Some of these results are doubtful; see the notes after them.", "values": {"conductivity_W_per_m_K": null}, "structure": {"cell": {"a": 11.821, "b": 13.448, "c": 7.692}, "sites": [["Ba", "8a", 0, 0, 0], ["Cl", "16b", 0.0504, 0.2304, 0.6898], ["O", "16b", 0.0224, 0.3575, 0.2329], ["O", "16b", 0.0331, 0.1922, 0.1303], ["O", "16b", 0.1194, 0.2032, 0.5374]], "relaxed_in": "r²SCAN", "starting_structure": "a calculated one from the Materials Project"}, "ground_state": {"method": "r²SCAN", "program": "dft", "energy_above_hull_meV_per_atom": 131, "magnetic_order": "none"}, "notes_on_the_results": {"notes": ["The conductivity isn't settled, since at 600 K the calculated widths of its phonons are on average 63.9% of their frequencies, counting none as over 100%, and we trust this perturbation theory only up to 8%. Without four-phonon scattering, whose calculated rates are unsure once they are so high, the mean width would be 9.2%. The fitted force constants give no imaginary phonon.", "The solution itself came to 1.30 W/(m K), as a mean over directions. That and the figures below may be far off, and count as no values. In our tests, crystals that were too anharmonic mostly came out at 0.4 to 0.9 times their measured conductivities, but CuI at 4 times. The force constants were fitted to the forces in 78 randomly displaced supercells, with Born charges found by perturbation theory with r²SCAN.", "By direction, the solution came to 1.36 W/(m K) along a, 1.12 along b and 1.40 along c.", "The heat capacity is 2.17 MJ/(m³ K). In displacements as large as classical thermal motion's, the cubic forces are 22% of the harmonic ones. The strongest bonds set that figure, which says little of a loosely held atom. Over all the modes, most of which carry little heat, the phonons' widths are on average 63.9% of their frequencies, and would be 9.2% without four-phonon scattering. Four-phonon collisions make 82% of the scattering of those that carry the heat.", "Half of the heat is carried by phonons below 24 cm⁻¹, and nine tenths below 507, in a spectrum that reaches 1077 and whose widest gap runs from 615 to 901. Half is carried by free paths of over 0.44 nm, in modes that hold 0.33% of the heat capacity. Half is carried by phonons that are faster than 1.7 km/s, and half by those that live longer than 0.30 ps. These medians follow whichever modes still carry the heat, so more scattering can raise them.", "By frequency, in steps of 100 cm⁻¹ from zero, the shares of the heat are 73, 10, 0, 0, 3, 4, 2, 0, 0 and 6%, with 2% above 1000. By branch, counted from the lowest at each wavevector, the first 6 carry 23, 29, 12, 1, 1 and 2%, and the other 48 together 33%.", "These are the 8 modes with the largest shares of the heat on this mesh of 420 wavevectors, each with its number of equivalent wavevectors, its frequency, speed and lifetime, and their joint share: branch 2 at q = (0, 1/3, 0), ×2, 21 cm⁻¹, 2.4 km/s, 1.2 ps, 6.0%; branch 2 at q = (0, 0, 1/7), ×2, 16 cm⁻¹, 2.5 km/s, 1.3 ps, 5.0%; branch 3 at q = (0, 0, 1/7), ×2, 20 cm⁻¹, 3.0 km/s, 0.69 ps, 4.0%; branch 2 at q = (1/5, 0, 0), ×2, 12 cm⁻¹, 2.2 km/s, 1.4 ps, 3.6%; branch 3 at q = (1/5, 0, 0), ×2, 21 cm⁻¹, 3.6 km/s, 0.53 ps, 3.6%; branch 1 at q = (0, 1/3, 0), ×2, 13 cm⁻¹, 1.6 km/s, 1.4 ps, 3.2%; branch 1 at q = (1/5, 0, 0), ×2, 10 cm⁻¹, 1.7 km/s, 1.9 ps, 3.0%; branch 1 at q = (0, 0, 1/7), ×2, 14 cm⁻¹, 2.2 km/s, 0.93 ps, 2.7%. The modes nearest Γ also stand for the longer waves that the mesh misses, so their shares, and those of the lowest frequencies, depend on the mesh. The four-phonon rates are sampled at random, so the lifetime and share of a mode that is scattered mostly that way can be far off.", "It would be 14% higher without four-phonon scattering, the same with one isotope of each element, and the same by relaxation times. Tunnelling between modes gives 99% of it, or 1.3 W/(m K), which is left out of the shares of the heat above. In grains of 100 nm, whose walls scatter every phonon, it is 1.30 W/(m K), or 100% as much. That includes 1.3 W/(m K) of tunnelling, which was calculated again with the walls' scattering added to the modes' widths. Of the heat in those grains, tunnelling aside, half is carried below 25 cm⁻¹ and nine tenths below 508, and the lowest three branches carry 63%. With tunnelling, the conductivity within such a grain is 1.36 W/(m K) along a, 1.12 along b and 1.40 along c. Tunnelling isn't calculated again for the mean values without four-phonon scattering and with one isotope of each element, but is held at 1.3 W/(m K).", "By the fitted force constants, the lowest optical mode at Γ is 44 cm⁻¹, with 85% of its kinetic energy on O (72% on O3 and 10% on O2) and 12% on Cl; and the lowest mode of the waves that double the cell, at the zone-boundary point q = (1, 0, 0), is 31 cm⁻¹, with 55% of its kinetic energy on O (33% on O3 and 15% on O2), 34% on Cl and 11% on Ba. Under 40 cm⁻¹ the fit can be off by tens of cm⁻¹, and can hide a weak instability. A mode can be low because its atoms are heavy, so these shares needn't show which atom is held most loosely.", "At 600 K its phonons are strongly damped. Heat then also shifts their frequencies, which is left out, and can change the value by a third or more. The widths and the four-phonon share may be too high, and the conductivity too low, since the crystal has stiff bonds, with phonons up to 1077 cm⁻¹, and where such bonds swing, as in a molecular ion, this method can overstate four-phonon scattering.", "A separate calculation of its harmonic spectrum, by frozen waves, found no imaginary mode at its own wavevectors."]}, "run_times": {"this_property": ["Drawing of randomly displaced supercells: 2 s on 4 vCPUs (AMD EPYC).", "r²SCAN single point, 46 runs: from 6 s (90 atoms, 2 k-points) to 23 s (90 atoms, 6 k-points) on 16 vCPUs, summing to 7.6 min.", "r²SCAN single point, 36 runs: from 10 s (72 atoms, 1 k-point) to 19 s (90 atoms, 1 k-point) on 4 vCPUs (AMD EPYC), summing to 8.8 min.", "r²SCAN DFPT permittivity and Born charges with their ground state (18 atoms, 32 k-points, further k-points of its own for the field's response): 13 s on 16 vCPUs (AMD EPYC).", "phono3py and FourPhonon, phonon Boltzmann transport with three-phonon scattering and randomly sampled four-phonon processes, after a fit of force constants to given forces (18 atoms, 420 three-phonon q-points): 5.4 min on 16 vCPUs (AMD EPYC).", "Together these used 4.1 vCPU-hours."]}}